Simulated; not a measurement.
{"formula": "RbCaFe2Br8", "space_group": "P-1", "property": "band gap", "method": {"name": "HSE06, without phonons or spin–orbit coupling", "program": "dft", "known_error": "In our tests on 44 magnetic insulators of 3d metals, HSE06 missed the measured gap, mostly an edge of absorption, by 0.7 eV on average, and was usually too wide."}, "notes": ["Whether the gap is direct is judged in the zone of the magnetic cell, which is twice as large as the crystal's primitive cell and folds its bands.", "The remaining notes are on the crystal's structure and ground state.", "r²SCAN+U+rVV10 can choose the wrong magnetic order, or give one to a crystal that really has none.", "With a U, an order of the d orbitals can distort a crystal far more than it really does."], "caution": "The crystal's structure or ground state is in some doubt; see the notes after the results.", "structure": {"cell": {"a": 6.742, "b": 11.831, "c": 11.839, "alpha": 119.27, "beta": 90.18, "gamma": 106.04}, "sites": [["Rb", "2i", 0.2319, 0.4901, 0.2889], ["Ca", "1a", 0, 0, 0], ["Ca", "1f", 0.5, 0, 0.5], ["Fe", "2i", 0.1282, 0.2548, 0.7953], ["Fe", "2i", 0.3795, 0.7481, 0.7116], ["Br", "2i", 0.2356, 0.1709, 0.2564], ["Br", "2i", 0.2431, 0.4914, 0.9129], ["Br", "2i", 0.2434, 0.8208, 0.238], ["Br", "2i", 0.2438, 0.8208, 0.5709], ["Br", "2i", 0.2468, 0.1817, 0.5898], ["Br", "2i", 0.2486, 0.8233, 0.922], ["Br", "2i", 0.253, 0.5015, 0.59], ["Br", "2i", 0.274, 0.1798, 0.9184]], "relaxed_in": "r²SCAN+U+rVV10 (U = 2.5 eV on Fe)", "starting_structure": "a calculated one from the Alexandria database"}, "values": {"band_gap_eV": 1.47, "gap_type": "indirect, but nearly direct", "least_direct_gap_eV": 1.49, "sizes_of_the_largest_moments_within_atomic_spheres_μB": {"Fe": 3.91, "Br": 0.17}}, "ground_state": {"method": "r²SCAN+U+rVV10", "program": "dft", "energy_above_hull_meV_per_atom": 55, "band_gap_eV": 0.86, "magnetic_order": "antiferromagnetic", "kind_of_order_is_decided_in_this_method": false}, "notes_on_the_results": {"notes": ["The remaining notes are on the crystal's structure and ground state.", "The crystal's relaxation began in space group P-3 with 12 atoms in the primitive cell, and didn't keep that symmetry.", "The magnetic order is undecided, since the lowest states are too close to rank with confidence.", "Against the structure on which the magnetic orders were first compared, the lowest one's relaxation strains the crystal by up to 1.4% and shifts atoms by up to 0.53 Å."]}, "run_times": {"this_property": ["HSE06 single point with band energies (48 atoms, 4 k-points, bands at 3 k-points, spin-polarised): 2.7 min on 32 vCPUs (Intel Xeon)."]}}